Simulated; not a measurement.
{"formula": "InGaVF6", "space_group": "P312", "property": "magnetocrystalline anisotropy and orbital moments", "method": {"name": "r²SCAN with spin–orbit coupling, by second variation with a local stand-in for r²SCAN's exchange–correlation kernel in the spins' response", "program": "dft", "known_error": "On insulators with first-row d³ or high-spin d⁵ ions in our tests, it missed the measured anisotropy by up to 0.35 meV per magnetic atom."}, "notes": ["These values belong to the calculated collinear order, which may well not be the real one, and another order would have others.", "Spin–orbit coupling is added to the collinear state by second variation. In r²SCAN the spin moments within atomic spheres are V ±2.28 μB. This calculation leaves out the U, so its moments and gap differ from the ground state's. Without spin–orbit coupling, and on a rough k-mesh, the gap is about 1.8 eV.", "Orbital moments are means over a site's atoms, within atomic spheres, in second variation, and positive where parallel to the atom's spin.", "The finest k-mesh has 288 points, with 163 empty bands and a smearing of 0.05 eV.", "The anisotropy is for 0 K, and includes the dipolar energy. We haven't tested the orbital moments against measurements.", "The remaining notes are on the crystal's structure and ground state.", "In our tests on five chlorides and bromides, the gap in r²SCAN with a U was up to 1.5 eV too narrow. We have tested no fluoride, whose gap may be several eV too narrow.", "r²SCAN+U can choose the wrong magnetic order, or give one to a crystal that really has none."], "caution": "The crystal's structure or ground state is in some doubt; see the notes after the results.", "structure": {"cell": {"a": 5.356, "c": 5.915}, "sites": [["In", "1a", 0, 0, 0], ["Ga", "1d", "1/3", "2/3", 0.5], ["V", "1f", "2/3", "1/3", 0.5], ["F", "6l", 0.0262, 0.384, 0.3212]], "relaxed_in": "r²SCAN+U (U = 1 eV on V)", "starting_structure": "a calculated one from the Alexandria database"}, "values": {"anisotropy_constant_MJ_per_m3": 0.03, "anisotropy_energy_meV_per_magnetic_atom": 0.028, "easy_axis": "c", "hard_axis": "[120]", "direction_is_clear_of_the_known_error": false, "orbital_moments_μB": {"spins along c": {"V": -0.028}, "spins along a": {"V": -0.026}}}, "ground_state": {"method": "r²SCAN+U", "program": "dft", "energy_above_hull_meV_per_atom": 40, "magnetic_order": "antiferromagnetic", "kind_of_order_is_decided_in_this_method": false}, "notes_on_the_results": {"notes": ["In the calculated order, spins are opposed in 2/3 of the V–V pairs at 5.36 Å and in all at 5.92 Å. The real crystal's pattern can be another.", "The easiest direction comes out as c. Spins along a cost 0.0279 meV per magnetic atom more, and along [120], the hardest, 0.0377. The barrier between the first two is K = 0.0304 MJ/m³. K is less than semilocal functionals usually miss by in an insulator, so which direction is easier isn't settled. The order has less symmetry than the crystal, and this is for the domain whose spins are reversed by the shortest step along [110] and kept by that along a.", "In meV per magnetic atom, the energy along a less that along c is made of +0.0335 from spin–orbit coupling in second variation and −0.0057 from the dipolar fields of every atom's moment, an anion's too (without a sample's shape). Half the change in each element's spin–orbit energy is In −0.0015, Ga +0.0000, V +0.0333, F +0.0016. That splits what two elements cause together equally between them, and would add up to the first part if second order were exact.", "The remaining notes are on the crystal's structure and ground state.", "The magnetic order is undecided, since the lowest states are too close to rank with confidence.", "The gap depends on the order: in r²SCAN+U and on the same k-points, another state, with a net moment of 3.0 μB per formula unit, has a gap that is 0.07 eV narrower."]}, "run_times": {"this_property": ["r²SCAN single point with force-theorem magnetic anisotropy, 2 runs (18 atoms, 36 k-points, spin-polarised): 41 s and 2.8 min (288-point k-mesh for the non-self-consistent bands) on 16 vCPUs (AMD EPYC).", "pymatgen, Ewald sums of magnetic dipoles: 2 s on 4 vCPUs (AMD EPYC).", "Together these used 56 vCPU-minutes."]}}